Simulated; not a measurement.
{"formula": "Ag7SnTe6", "space_group": "R3", "property": "Mössbauer parameters", "of": {"nucleus": "119Sn"}, "method": {"name": "r²SCAN+rVV10", "program": "dft", "known_error": "In our tests its isomer shifts missed 27 measured ones by 0.12 mm/s on average, and its splittings were typically a quarter off, and too large for tin(II)."}, "notes": ["The parameters are for atoms at rest. Velocities are for the γ ray of 23.87 keV. The splitting has the sign of eQVzz, for the excited level's tabulated quadrupole moment Q of −132 mb (Stone, IAEA, INDC(NDS)-0833, 2021).", "The isomer shift is against CaSnO₃ or SnO₂, from the density at the nucleus by a straight line that is fitted to the measured shifts of 27 sites. How well it ranks similar crystals hasn't been tested.", "Spin–orbit coupling is left out, which can move the gradients at and beside Sn and Te. In our tests it moved some heavy elements' by next to nothing, and Bi's in Bi₂Se₃ by over half."], "values": {"sites": {"Sn": {"isomer_shift_mm_per_s": 2.67, "quadrupole_splitting_mm_per_s": -0.06, "Vzz_1e21_V_per_m2": 0.75, "asymmetry": 0, "Vzz_axis": "along c"}}}, "structure": {"cell": {"a": 7.492, "c": 22.649}, "sites": [["Ag", "3a", 0, 0, 0], ["Ag", "9b", 0.0056, 0.322, 0.5322], ["Ag", "9b", 0.0084, 0.6805, 0.8018], ["Sn", "3a", 0, 0, 0.6665], ["Te", "9b", 0.0068, 0.6688, 0.9272], ["Te", "9b", 0.0045, 0.3311, 0.0735]], "relaxed_in": "r²SCAN+rVV10", "starting_structure": "a calculated one from the Alexandria database"}, "ground_state": {"method": "r²SCAN+rVV10", "program": "dft", "energy_above_hull_meV_per_atom": 62, "magnetic_order": "none"}, "notes_on_the_results": {"notes": ["By Löwdin's projections, Sn's valence shell holds 1.64 s and 2.10 p electrons, of which the p orbital along the axis of Vzz holds 0.71 electrons, and the two across it 0.69 each on average. These counts move charge from anions to cations, so they compare only between sites with like neighbours, and to about 0.03 electron. In our tests an imbalance of under 0.2 electron followed the gradient poorly. In a few test crystals an s electron was worth about +3.6 mm/s of shift, and a p electron −0.4."]}, "run_times": {"this_property": ["r²SCAN+rVV10 single point with electric field gradients, 2 runs (14 atoms): 50 s (245 k-points) and 59 s (648 k-points) on 16 vCPUs (Intel Xeon).", "r²SCAN+rVV10 single point (14 atoms, 245 k-points): 57 s on 16 vCPUs (Intel Xeon).", "Together these used 44 vCPU-minutes."]}}